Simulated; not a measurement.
{"title": "Ga dissolved in Ta", "series": ["Ga in elemental metals, on the host's site", "Guests in Ta, on the host's site"], "method": "Plane-wave PAW DFT in our DFT code, in a neutral periodic cell of the ideal crystal, of fixed size, at 0 K, with no zero-point energy or spin–orbit coupling. The learned potential PET-OMat-S 1.0 proposed starting structures, and gives none of the values. r²SCAN relaxed them with quicker settings: a 2×2×2 k-mesh, a smearing of 0.2 eV, coarser grids, larger cores for a host's late metals, and plane waves that fade out around 390 eV. r²SCAN's energies are single points at those structures, on a 5×5×5 mesh (interpolated from a coarser one) with that cutoff at 390 eV and a search for lower electronic and magnetic states, and are extrapolated from a smearing of 0.1 eV to none. PBEsol, RPBE and optB86b-vdW gave single points on the coarse mesh, with spin only where r²SCAN has moments and with those structures stretched to each one's own lattice, and take r²SCAN's correction for the mesh. Tantalum has 13 valence electrons.", "definitions": "A solution energy is that of putting one guest atom in the crystal, and is positive where that costs energy. The guest comes from orthorhombic (α) Ga. A removed host atom joins the host. A relaxation volume is by how much the defect would swell a free crystal, from the cell's pressure. The strain energy is roughly what that swelling would take off the solution energy, and hasn't been taken off. A route's highest saddle includes the making of any vacancy, and so is its activation energy in equilibrium, along its easiest direction. Routes and sites that aren't listed aren't compared, and may be lower.", "known_errors": "These solution energies haven't been checked against measurements. In metals, solutes' activation energies by vacancies were on average 6% off the measured ones, and their differences 74%. That misses our mark for the differences. In tests, a final mesh 1.6 times as dense moved 9 solution energies by 0.03 eV on average (0.9% of their size, and 0.06 eV at most). Cells of twice the size moved 15 solution energies by 0.05 eV on average (1.4% of their size, and 0.19 eV at most). VASP in our DFT code's place moved 9 solution energies by 0.01 eV on average (0.3% of their size, and 0.03 eV at most).", "host": {"name": "Ta", "structure": "body-centred cubic", "space_group": "Im-3m (229)", "r²SCAN lattice constants, Å": [3.305, 3.305, 3.305], "r²SCAN bulk modulus, GPa": 201, "supercell": "108 sites, at least 14.02 Å from their images"}, "sites": {"on the Ta site": {"solution energy, eV": {"r²SCAN": -0.39, "PBEsol": -0.19, "RPBE": -0.19, "optB86b-vdW": -0.13}, "agreement": "r²SCAN, PBEsol, RPBE and optB86b-vdW put it from -0.39 to -0.13 eV, a spread of 67% of r²SCAN's value.", "in r²SCAN": {"guest's nearest atoms' distances, Å": {"Ta": [2.88, 2.88, 2.88, 2.88, 2.88, 2.88, 2.88, 2.89, 3.3, 3.3, 3.31, 3.31, 3.31, 3.31]}, "guest's Bader charge, e": -0.77, "guest's Bader volume, Å³": 18.2, "guest's moment, μB": 0.0, "relaxation volume, Å³": -2.6, "those distances in the perfect crystal, Å": {"Ta": [2.86, 2.86, 2.86, 2.86, 2.86, 2.86, 2.86, 2.86, 3.31, 3.31, 3.31, 3.31, 3.31, 3.31]}, "guest's distance from the site, Å": 0.0, "largest move of a host atom, Å": 0.03, "strain energy of the fixed cell, eV": 0.0, "atoms around the guest (x y z from it, Å)": "Ta 1.66 1.67 1.67; Ta -1.66 1.67 -1.67; Ta 1.66 -1.67 1.67; Ta 1.66 1.67 -1.67; Ta -1.66 1.67 1.67; Ta -1.66 -1.67 1.67; Ta 1.66 -1.67 -1.67; Ta -1.66 -1.67 -1.67; Ta 3.30 0.00 0.00; Ta -3.30 0.00 0.00; Ta 0.00 0.00 3.31; Ta 0.00 -3.31 0.00; Ta 0.00 3.31 0.00; Ta 0.00 0.00 -3.31"}}}, "compared": {"each route's highest saddle over the guest on its lowest site, eV": {"by vacancies": {"r²SCAN": 3.67, "PBEsol": 3.72, "RPBE": 3.4, "optB86b-vdW": 3.64}}}, "run_times": ["r²SCAN relaxation of the perfect supercell, in our DFT code (108 atoms): 93 s on 16 vCPUs (AMD EPYC).", "r²SCAN single points at the full cutoff, on the fine mesh with a search for lower electronic states, and on the coarse mesh, in our DFT code (108 atoms): 811 s on 16 vCPUs (AMD EPYC).", "single points in PBEsol, RPBE, optB86b-vdW, in our DFT code (108 atoms): 147 s on 8 vCPUs (AMD EPYC).", "relaxations of a reference crystal or molecule in each functional, in our DFT code, 4 runs (1 to 8 atoms): 5 to 217 s each on 8 vCPUs (AMD EPYC, Intel Xeon).", "a search for single sites' forms with the learned potential PET-OMat-S 1.0, which only proposes structures (108 atoms): 61 s on 4 vCPUs (AMD EPYC).", "r²SCAN relaxations of one site, in our DFT code (108 atoms): 203 s on 8 vCPUs (Intel Xeon 6975P-C).", "r²SCAN single points at the full cutoff, on the fine mesh with a search for lower electronic states, and on the coarse mesh, in our DFT code (108 atoms): 37 s on one H100.", "single points in PBEsol, RPBE, optB86b-vdW, in our DFT code (108 atoms): 12 s on one H100."]}